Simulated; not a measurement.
{"film": "organosilicate glass (SiCOH) with CH₂ as a quarter of its bridges", "gas": "H₂O", "method": "Plane-wave PAW DFT in VASP 6.6.1, at Γ, in fixed periodic cells with one neutral molecule or atom of the gas. The learned potential PET-MAD-S 1.6, with D3, proposed the sites and paths, and chose the optimiser's steps. Any structure here was then relaxed on r²SCAN+rVV10's own forces, with a cutoff of 400 eV and VASP's standard PAW datasets for most non-metals. Those settings also gave the vibrations, and leave multiple bonds such as N₂'s about 1% too long. Energies are single points at those structures, with more accurate datasets and a cutoff of 600 eV, in r²SCAN+rVV10, rev-vdW-DF2, PBE0-D3(BJ) and r²SCAN. The last lacks long-range dispersion, and any of them may prefer another site or path than the first's. Spin is assumed to be absent. Energies have no zero-point or thermal term, unless they say so.", "cells": "The film is modelled by 5 periodic cells, with no surface, which were chosen from 12 for a low energy and a wide gap. Each was built from chosen groups, with no dangling bond, by Wooten, Winer and Weaire's bond switching on our own rough springs, at a chosen 1.75 g/cm³, so its chemistry is assumed, and a deposited film has more defects. The learned potential PET-MAD-S 1.6 then relaxed each, with or without a brief anneal, and kept whichever of 50 or more local disturbances lowered it, and r²SCAN+rVV10 relaxed it to zero stress. This case tried 5 of them, with their atoms relaxed again in VASP.", "check_against_measurements": "This case has no verdict of its own. r²SCAN+rVV10's medians, with zero-point energy, were compared with measurements by marks that were set beforehand. Plain, melt-quenched amorphous SiO₂ passes, against silica glass. For He, Ne, H₂, O₂, Ar and N₂ the barriers to diffusion are off by 0.11 eV (14%) on average, and the permeabilities, at 200 to 1,000 °C, by a factor of 5. With Kr too, the permeabilities' activation energies are off by 0.16 eV (19%). Ar's barriers are too high, and O₂'s and N₂'s too low. SiO₂ of ordinary density that was built by bond switching is too open: its permeabilities are about 30 times too high, and their activation energies just miss their mark of 25%. A looser set of four barriers to diffusion, whose real films may differ from these cells, is off by 44%, and misses its mark of 35%. He's in amorphous ZrSiO₄ is within 1%, and water's is too low by under 10% in SiO₂ and by about a quarter in porous SiCOH, but H₂'s in hydrogenated carbon is six times too high. Against membranes that probably have pores or defects, with no mark, the activation energies of He and H₂ in SiC:H are six to eight times too high, and in the most methylated SiCOH, He's is about 20% too high and CO₂'s a third of the measured one. So a deposited film may pass a gas far more easily than these cells do.", "known_errors": "These are of the barrier to permeation in r²SCAN+rVV10, with percentages of the values' mean size. A case's cells scatter by 0.42 eV (37%) on average, as a standard deviation, so a median of five is itself rough. In cells of 22 films, nearly all of light elements, eight k-points or single points in a second code (our DFT code) each moved it by under 0.01 eV (under 1%) on average. Relaxing at the final settings moved it by 0.02 eV (1%), mostly through one cell that fell by a fifth. In the learned potential, eight copies of the cell with one molecule lowered it by 0.04 eV (3%) on average, and by up to 0.12 eV, in the 20 that converged. A harder search from another seed gave the same value, to 0.03 eV, in 24 of 28 cells, a lower one in two, a higher one in one, and no path in one. ", "film_alone": {"atoms_in_a_cell": {"Si": 32, "C": 16, "O": 48, "H": 32}, "density_g_per_cm3": 1.84, "median_gap_at_Γ_eV": {"r²SCAN+rVV10": 5.43, "rev-vdW-DF2": 4.61, "PBE0-D3(BJ)": 7.08, "r²SCAN": 5.59}}, "definitions": "A cell's path is the lowest that was found on which the gas can go on without end, in any one direction, through the periodic film. A window is a narrow place between two voids, and a top is a maximum of the energy along a path. The barrier to permeation is the highest top's energy minus the free gas's, and is negative where the whole path lies below that. The barrier to diffusion is that top's energy minus the cell's lowest site's, for a gas that has come to equilibrium among the sites. The gas has to stay whole, with no new covalent bond, though it may bind to a metal's ion, and H₂O, NH₃, HF and H₂ to any cation. Nothing here includes pinholes, cracks, grain boundaries, pores wider than a cell or transport after a reaction, any of which can carry far more in a real film. The potential searched the windows, dropping any hop in which the gas reacts, and it alone shows that a path joins up. DFT converged those of its tops that could be the highest, and their rivals, and then relaxed to both sides of the highest. A ring is a loop of the film's bonds at that top. The gas is followed in straight lines from the top to the minima on both sides, and may cross the smallest ring well before or after the top, which counts only if that ring is still whole. A larger ring is also named if one was found around the gas at the top. A top's lowest vibration is taken for the one along the path, and is left out. The gas's vibrations are harmonic, with the film held. One whose force constant is negative or under 0.05 eV/Å² is listed as soft, and is raised to that wherever it's used. The film's strain energy is that of its atoms as they stand, with the gas taken away, minus the relaxed film's. Two of the film's atoms count as bonded up to 0.33 Å beyond their covalent radii's sum, but not a metal to a metal, Si or Ge, nor two cations that only share an edge. A bond is listed as broken or made only if their distance also changes by more than 0.5 Å.", "cells_with_a_value": 5, "median_barrier_to_permeation_eV": {"r²SCAN+rVV10": 0.0, "rev-vdW-DF2": 0.18, "PBE0-D3(BJ)": 0.08, "r²SCAN": 0.19}, "methods_with_dispersion_agree_on_that": {"on_the_sign": false, "spread_eV": 0.18}, "median_barrier_to_diffusion_eV": {"r²SCAN+rVV10": 0.53, "rev-vdW-DF2": 0.61, "PBE0-D3(BJ)": 0.55, "r²SCAN": 0.54}, "r²SCAN+rVV10's_medians_with_the_gas's_zero-point_energy_eV": {"permeation": 0.09, "diffusion": 0.53}, "rough_permeability": {"about": "By transition-state theory at each cell's highest top alone: (kT/h) × (q_top/q_gas) × exp(−E/kT) × L²/(3V) ÷ RT. E is the barrier to permeation with no zero-point energy, L the path's repeat and V the cell's volume. q_top is the partition function of the gas's vibrations there, less the lowest, and q_gas the free ideal gas's in a unit volume, both from the bottoms of their wells. Every method takes r²SCAN+rVV10's vibrations. For a dilute gas, the flux through a film is this times the difference in pressure, divided by the thickness. It leaves out other paths and tops, tunnelling, the film's own motion and any change in the film on heating. It's therefore uncertain by a power of ten at best, and by many where the barrier is high, the film is cold or the cells differ. At 25 °C the median cell's lowest site would be half full at about 1e4 Pa, above which the gas isn't dilute and this may not hold.", "median_log10_of_mol_per_m_s_Pa": {"25 °C": {"r²SCAN+rVV10": -16.1, "rev-vdW-DF2": -19.1, "PBE0-D3(BJ)": -17.4, "r²SCAN": -19.3}, "200 °C": {"r²SCAN+rVV10": -15.6, "rev-vdW-DF2": -17.5, "PBE0-D3(BJ)": -16.4, "r²SCAN": -17.6}, "400 °C": {"r²SCAN+rVV10": -15.3, "rev-vdW-DF2": -16.6, "PBE0-D3(BJ)": -15.9, "r²SCAN": -16.7}}, "r²SCAN+rVV10's_in_each_cell": {"25 °C": [-22.5, -16.1, -13.0, -14.8, -22.8], "200 °C": [-20.0, -15.6, -13.7, -15.1, -20.0], "400 °C": [-18.7, -15.3, -14.0, -15.2, -18.5]}}, "by_cell": {"cell 1": {"search": "The potential tried 74 windows and relaxed 58 hops among 57 sites, in 36,824 force calls. The path repeats after 12.2 Å. DFT was run at 1 of its 5 tops, and at 1 of rival paths.", "highest_top": {"energy_above_the_free_gas_eV": {"r²SCAN+rVV10": 0.3, "rev-vdW-DF2": 0.42, "PBE0-D3(BJ)": 0.39, "r²SCAN": 0.49}, "r²SCAN+rVV10": {"it_is": "a converged saddle", "zero-point_energy_above_the_free_gas's_eV": 0.13, "gas's_wavenumbers_per_cm": [260, 340, 420, 520, 740, 1580, 3650, 3830], "gas's_bonds_Å": [0.964, 0.969], "nearest_contacts_Å": "H···O 1.68, H···O 1.97, H···H 2.16, H···O 2.32, O···H 2.40, H···O 2.43", "gas's_Bader_charge": -0.02, "from_its_centre_to_the_untouched_film's_nearest_atom_Å": 2.16, "film's_largest_move_Å": "O 0.36", "film's_strain_energy_eV": 0.41, "film's_bonds_changed": "none", "gas's_atoms_from_its_centre_Å": "O -0.03 0.02 0.05; H -0.26 0.26 -0.86; H 0.71 -0.60 0.03", "film's_atoms_within_4_Å_of_that_centre": "H -0.17 -1.50 1.78; H 0.06 0.09 2.45; O -2.24 1.08 0.31; C -0.67 -0.72 2.36; Si -2.16 -0.17 1.41; O -0.61 0.70 -2.44; O 1.75 -0.41 -2.04; O 2.47 -1.44 0.34; Si 0.97 0.71 -2.96; H -2.18 -2.46 0.60; Si 2.96 -1.05 -1.18; H 1.13 2.75 -1.73; C -2.96 -1.69 0.67; O -2.61 -1.06 -2.05; Si -2.09 0.17 -2.93; H 0.01 3.15 2.14; Si -2.84 2.58 0.28; C 1.70 2.37 -2.59"}}, "barrier_to_diffusion_eV": {"r²SCAN+rVV10": 0.85, "rev-vdW-DF2": 0.93, "PBE0-D3(BJ)": 0.88, "r²SCAN": 0.87}, "the_step_across_that_top_in_r²SCAN+rVV10": {"gas's_move_Å": 5.2, "film's_largest_move_Å": 0.2, "smallest_ring_found_that_the_gas_passes_through": "Si₈C₂O₆", "larger_ring_found_around_the_gas_at_the_top": "Si₉CO₈", "top_above_the_minima_on_its_two_sides,_at_the_relaxations'_settings_eV": [0.83, 0.72]}}, "cell 2": {"search": "The potential tried 72 windows and relaxed 43 hops among 49 sites, in 32,293 force calls. The path repeats after 16.3 Å. DFT was run at 1 of its 9 tops, and at 3 of rival paths.", "highest_top": {"energy_above_the_free_gas_eV": {"r²SCAN+rVV10": 0.0, "rev-vdW-DF2": 0.18, "PBE0-D3(BJ)": 0.08, "r²SCAN": 0.19}, "r²SCAN+rVV10": {"zero-point_energy_above_the_free_gas's_eV": 0.08, "gas's_wavenumbers_per_cm": [150, 200, 260, 360, 560, 1620, 3670, 3830], "gas's_bonds_Å": [0.966, 0.97], "nearest_contacts_Å": "H···O 1.78, H···O 2.19, O···H 2.39, O···H 2.48, H···O 2.59, H···Si 2.61", "gas's_Bader_charge": -0.02, "from_its_centre_to_the_untouched_film's_nearest_atom_Å": 1.51, "film's_largest_move_Å": "H 1.21", "film's_strain_energy_eV": 0.32, "film's_bonds_changed": "none", "gas's_atoms_from_its_centre_Å": "O 0.05 -0.04 0.01; H -0.46 0.37 0.71; H -0.32 0.32 -0.81", "film's_atoms_within_4_Å_of_that_centre": "H 1.30 1.99 0.10; H 2.10 -1.44 -0.01; O 0.80 0.65 2.48; O -1.27 0.80 -2.24; O -2.76 -0.48 -0.47; Si 1.60 -0.77 2.23; C 2.65 -0.83 0.73; O 0.51 -1.98 2.33; C 2.28 2.17 -0.37; O -1.62 -2.82 0.19; Si -2.55 -0.20 -2.07; Si 3.37 0.66 -0.14; H -1.21 -2.08 -2.64; O 1.06 1.78 -2.93; Si -3.02 -1.95 0.21; Si -0.37 1.35 -3.49; H -2.88 -1.05 2.46; H 3.54 -1.40 1.02"}}, "barrier_to_diffusion_eV": {"r²SCAN+rVV10": 0.53, "rev-vdW-DF2": 0.61, "PBE0-D3(BJ)": 0.55, "r²SCAN": 0.54}, "the_step_across_that_top_in_r²SCAN+rVV10": {"gas's_move_Å": 5.0, "film's_largest_move_Å": 1.4, "smallest_ring_found_that_the_gas_passes_through": "Si₈C₂O₆", "top_above_the_minima_on_its_two_sides,_at_the_relaxations'_settings_eV": [0.42, 0.29]}}, "cell 3": {"search": "The potential tried 72 windows and relaxed 24 hops among 49 sites, in 20,309 force calls. The path repeats after 12.0 Å. DFT was run at 1 of its 7 tops, and at 4 of rival paths.", "highest_top": {"energy_above_the_free_gas_eV": {"r²SCAN+rVV10": -0.19, "rev-vdW-DF2": -0.12, "PBE0-D3(BJ)": -0.16, "r²SCAN": -0.03}, "r²SCAN+rVV10": {"it_is": "a converged saddle", "zero-point_energy_above_the_free_gas's_eV": 0.08, "gas's_wavenumbers_per_cm": [130, 240, 250, 340, 520, 1640, 3680, 3800], "gas's_bonds_Å": [0.968, 0.972], "nearest_contacts_Å": "H···O 1.89, O···H 2.04, O···H 2.37, H···O 2.64, H···Si 2.73, H···H 2.77", "gas's_Bader_charge": 0.0, "from_its_centre_to_the_untouched_film's_nearest_atom_Å": 1.75, "film's_largest_move_Å": "H 0.49", "film's_strain_energy_eV": 0.11, "film's_bonds_changed": "none", "gas's_atoms_from_its_centre_Å": "O 0.02 -0.03 0.06; H 0.44 -0.10 -0.81; H -0.72 0.58 -0.10", "film's_atoms_within_4_Å_of_that_centre": "H 1.99 0.20 0.56; H -0.53 -2.27 0.58; O -2.06 1.53 -1.03; O -2.33 -1.12 -1.31; C 3.03 0.35 0.29; H -2.90 -0.81 0.91; C -0.95 -3.18 0.11; Si -2.78 0.33 -1.87; Si -1.79 -2.65 -1.45; H 2.30 -2.44 -1.33; O -0.24 3.39 -1.31; Si 3.22 1.38 -1.24; O 2.26 2.70 -1.20; Si -1.79 3.15 -1.05; H 3.51 0.88 1.12; H -0.07 -3.79 -0.18; O 2.82 0.41 -2.53; O -0.82 -2.72 -2.77; H -2.87 2.16 1.69"}}, "barrier_to_diffusion_eV": {"r²SCAN+rVV10": 0.4, "rev-vdW-DF2": 0.41, "PBE0-D3(BJ)": 0.39, "r²SCAN": 0.41}, "the_step_across_that_top_in_r²SCAN+rVV10": {"gas's_move_Å": 3.2, "film's_largest_move_Å": 0.2, "smallest_ring_found_that_the_gas_passes_through": "Si₁₁C₄O₇", "top_above_the_minima_on_its_two_sides,_at_the_relaxations'_settings_eV": [0.25, 0.22]}}, "cell 4": {"search": "The potential tried 73 windows and relaxed 63 hops among 61 sites, in 43,332 force calls. The path repeats after 11.8 Å. DFT was run at 4 of its 8 tops, and at 3 of rival paths.", "highest_top": {"energy_above_the_free_gas_eV": {"r²SCAN+rVV10": -0.14, "rev-vdW-DF2": -0.02, "PBE0-D3(BJ)": -0.05, "r²SCAN": 0.04}, "r²SCAN+rVV10": {"it_is": "a converged saddle", "zero-point_energy_above_the_free_gas's_eV": 0.11, "gas's_wavenumbers_per_cm": [240, 280, 450, 460, 540, 1650, 3700, 3780], "gas's_bonds_Å": [0.968, 0.969], "nearest_contacts_Å": "H···O 1.78, H···O 1.88, H···O 2.51, H···O 2.57, O···O 2.62, H···O 2.64", "gas's_Bader_charge": -0.02, "from_its_centre_to_the_untouched_film's_nearest_atom_Å": 2.32, "film's_largest_move_Å": "O 0.37", "film's_strain_energy_eV": 0.29, "film's_bonds_changed": "none", "gas's_atoms_from_its_centre_Å": "O -0.05 -0.01 -0.04; H 0.25 -0.57 0.69; H 0.54 0.76 -0.04", "film's_atoms_within_4_Å_of_that_centre": "O -0.77 -2.37 -0.83; O -1.91 -0.05 -1.88; O 1.53 2.23 -0.25; Si -1.03 -1.40 -2.09; O 1.23 -1.34 2.10; O 1.73 1.26 2.11; O -0.24 2.01 -2.23; O 0.33 -1.11 -2.94; Si -1.81 1.53 -2.24; Si 0.82 3.00 -1.50; Si 2.12 -0.16 2.78; Si 2.50 2.26 1.07; H -3.18 -0.98 1.33; Si 0.08 -3.66 -0.39; O -2.66 2.42 -1.18; O 0.19 -3.61 1.23; Si 1.00 -2.91 2.44"}}, "barrier_to_diffusion_eV": {"r²SCAN+rVV10": 0.46, "rev-vdW-DF2": 0.54, "PBE0-D3(BJ)": 0.5, "r²SCAN": 0.47}, "the_step_across_that_top_in_r²SCAN+rVV10": {"gas's_move_Å": 5.0, "film's_largest_move_Å": 0.1, "smallest_ring_found_that_the_gas_passes_through": "Si₇O₇", "top_above_the_minima_on_its_two_sides,_at_the_relaxations'_settings_eV": [0.23, 0.44]}}, "cell 5": {"search": "The potential tried 72 windows and relaxed 55 hops among 61 sites, in 40,761 force calls. The path repeats after 12.0 Å. DFT was run at 1 of its 5 tops, and at 3 of rival paths.", "highest_top": {"energy_above_the_free_gas_eV": {"r²SCAN+rVV10": 0.37, "rev-vdW-DF2": 0.45, "PBE0-D3(BJ)": 0.47, "r²SCAN": 0.56}, "r²SCAN+rVV10": {"it_is": "a converged saddle", "zero-point_energy_above_the_free_gas's_eV": 0.09, "gas's_wavenumbers_per_cm": [150, 190, 240, 520, 580, 1590, 3680, 3830], "gas's_bonds_Å": [0.964, 0.971], "nearest_contacts_Å": "H···H 1.85, H···O 1.95, H···O 2.09, H···H 2.24, O···H 2.27, O···H 2.36", "gas's_Bader_charge": -0.02, "from_its_centre_to_the_untouched_film's_nearest_atom_Å": 0.74, "film's_largest_move_Å": "H 1.87", "film's_strain_energy_eV": 0.47, "film's_bonds_changed": "none", "gas's_atoms_from_its_centre_Å": "O 0.00 -0.06 0.01; H 0.70 0.50 -0.34; H -0.76 0.51 0.15", "film's_atoms_within_4_Å_of_that_centre": "H 2.02 0.11 0.89; H 0.06 0.55 2.23; H -0.09 -2.31 0.34; H -0.39 -0.50 -2.28; O -2.40 1.35 -0.49; C -0.56 0.49 -2.71; C -0.80 0.17 2.79; O 2.20 0.87 -1.75; C -0.86 -2.73 1.00; H -1.68 0.73 2.44; C 2.83 0.85 1.02; Si 0.96 1.55 -2.59; Si -0.96 -1.68 2.58; Si -2.19 1.10 -2.13; H 2.36 1.71 1.51; O 0.64 2.93 -1.78; O -2.67 -2.11 -1.06; Si 3.41 1.28 -0.70; H -0.73 0.35 -3.79; H -0.43 -3.65 1.43; Si -2.32 -3.26 0.03"}}, "barrier_to_diffusion_eV": {"r²SCAN+rVV10": 0.95, "rev-vdW-DF2": 0.96, "PBE0-D3(BJ)": 1.0, "r²SCAN": 0.96}, "the_step_across_that_top_in_r²SCAN+rVV10": {"gas's_move_Å": 6.2, "film's_largest_move_Å": 0.3, "smallest_ring_found_that_the_gas_passes_through": "Si₉C₃O₆", "top_above_the_minima_on_its_two_sides,_at_the_relaxations'_settings_eV": [0.88, 0.8]}}}, "run_times": ["r²SCAN+rVV10 relaxation and vibrations of the free gas, in VASP (3 atoms): 507 s on 16 vCPUs (Intel Xeon).", "single points in r²SCAN+rVV10, then rev-vdW-DF2, then r²SCAN, then PBE0-D3(BJ), in VASP, 16 runs (3 to 131 atoms): 158 to 1,498 s each on 16 vCPUs (AMD EPYC, Intel Xeon).", "r²SCAN+rVV10 relaxation of the film alone, in VASP, 9 runs (128 atoms): 177 to 987 s each on 16 vCPUs (AMD EPYC, Intel Xeon).", "the search for sites and paths with the learned potential PET-MAD-S 1.6, 5 runs (131 atoms): 4,352 to 10,079 s each on 16 vCPUs (AMD EPYC).", "r²SCAN+rVV10 relaxation of the gas at a site, in VASP, 20 runs (131 atoms): 203 to 501 s each on 16 vCPUs (AMD EPYC, Intel Xeon).", "r²SCAN+rVV10 search for the saddle at a top, in VASP, 22 runs (131 atoms): 349 to 1,904 s each on 16 vCPUs (AMD EPYC, Intel Xeon).", "r²SCAN+rVV10 relaxations from both sides of the highest top, in VASP, 5 runs (131 atoms): 964 to 2,168 s each on 16 vCPUs (AMD EPYC, Intel Xeon).", "single points in r²SCAN+rVV10, in VASP, 10 runs (128 atoms): 216 to 565 s each on 16 vCPUs (AMD EPYC, Intel Xeon).", "r²SCAN+rVV10 vibrations of the gas in the held film, in VASP, 10 runs (131 atoms): 834 to 2,196 s each on 16 vCPUs (AMD EPYC, Intel Xeon)."]}